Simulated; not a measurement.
{"formula": "KLaIn2Br6", "space_group": "R3", "property": "relaxed structure and formation energy", "method": {"name": "r²SCAN+rVV10", "program": "dft"}, "notes": ["A learned potential took the relaxation's first steps, and DFT finished it. No distortion of lower symmetry was looked for, except any that an order of spins or orbitals brings, so the crystal may be unstable against one.", "The hull is built from a list of measured and predicted phases of these elements, in the same method. Most of those were relaxed by a learned potential and then loosely by DFT, which in a few left the potential's cell as it was.", "A label such as In1 counts that element's sites, in the structure's order.", "Our list of phases has no other structure of this formula, so none was compared.", "The gap of a halide in r²SCAN+rVV10 is typically 25 to 35% too narrow, by our tests."], "caution": "Some of these results are doubtful; see the notes after them.", "values": {"formation_energy_eV_per_atom": -1.547, "energy_above_hull_meV_per_atom": 81, "cohesive_energy_eV_per_atom": 3.48, "band_gap_eV": 3.26, "gap_is_direct": false, "least_direct_gap_eV": 3.32, "density_g_per_cm3": 3.92, "volume_Å3_per_atom": 37.55, "magnetic_order": "none", "dimensions_of_bonding": 3, "is_polar": true, "nearest_neighbours_Å": {"La–Br": 2.93, "K–Br": 3.17, "In–Br": 3.2}, "neighbours": {"K": "6 Br (3 at 3.17 and 3 at 3.27 Å) [KBr₆ octahedron, angles 78 to 113°]", "La": "6 Br (3 at 2.93 and 3 at 2.96 Å) [LaBr₆ octahedron, angles 82 to 100°]", "In1": "6 Br (3 at 3.20 and 3 at 3.37 Å)", "In2": "6 Br (3 at 3.29 and 3 at 3.31 Å)", "Br1": "1 La at 2.93 Å, 1 K at 3.27 Å and 2 In at 3.31 and 3.37 Å", "Br2": "1 La at 2.96 Å, 1 K at 3.17 Å and 2 In at 3.20 and 3.29 Å"}, "lowest_mixture_of_other_formulas": [{"formula": "LaIn2Br5", "space_group": "Pnma", "share_of_atoms": 0.4, "formation_energy_eV_per_atom": -1.522, "structure_is_from": "Alexandria"}, {"formula": "K2LaBr5", "space_group": "Pnma", "share_of_atoms": 0.4, "formation_energy_eV_per_atom": -2.177, "structure_is_from": "the Materials Project"}, {"formula": "InBr", "space_group": "Cmcm", "share_of_atoms": 0.2, "formation_energy_eV_per_atom": -0.741, "structure_is_from": "the Materials Project"}], "energy_above_that_mixture_meV_per_atom": 81}, "structure": {"cell": {"a": 8.29, "c": 18.925}, "sites": [["K", "3a", 0, 0, 0], ["La", "3a", 0, 0, 0.4824], ["In", "3a", 0, 0, 0.2589], ["In", "3a", 0, 0, 0.7739], ["Br", "9b", -0.0063, 0.3938, 0.2216], ["Br", "9b", 0.0655, 0.6695, 0.0463]], "relaxed_in": "r²SCAN+rVV10", "before_relaxation": {"source": "a calculated one from the Alexandria database", "space_group": "R3", "cell": {"a": 8.226, "c": 21.263}, "sites": [["K", "3a", 0, 0, 0], ["La", "3a", 0, 0, 0.4926], ["In", "3a", 0, 0, 0.2913], ["In", "3a", 0, 0, 0.7964], ["Br", "9b", 0.0042, 0.3851, 0.2297], ["Br", "9b", 0.0607, 0.6764, 0.0691]]}}, "notes_on_the_results": {"notes": ["The crystal's relaxation moved far from the starting structure.", "Through its 6 Br, La shares a face with 1 In, edges with 3 In, and corners with 3 In. Through its 6 Br, In1 shares a face with 1 La, and corners with 3 La and 6 In (In–Br–In 114 to 131°). Through its 6 Br, In2 shares edges with 3 La, and corners with 6 In (In–Br–In 114 to 131°). That count leaves out K.", "The formation energy is relative to bcc K, double hcp La, fcc In and solid Br₂.", "No moments survive from a start with parallel spins.", "The band gap is indirect, from Γ to a point near k = (0.52, −0.26, 1.11). The least direct gap lies at Γ. Here k is in the reciprocal axes of the conventional cell."], "on_the_method": {"known_error": "On compounds with a large volume per atom in our tests, it missed measured formation enthalpies by 0.06 eV per atom and volumes by 1.7% on average. Its competing phases and elements may have used any of our builds. Put on one zero, their energies agreed within 0.13 meV per atom in nine of ten, but about one magnetic run in fifty ended in another state."}}, "run_times": {"relaxation_and_ground_state": ["The learned potential PET-MAD, first guess at the structure, which DFT may not use (10 atoms): 13 s on 4 vCPUs (AMD EPYC).", "r²SCAN+rVV10 single point (10 atoms, 3×3×3 k-mesh, spin-polarised): 24 s on 4 vCPUs (Intel Xeon).", "r²SCAN+rVV10 relaxation, 2 runs (10 atoms, 3×3×3 k-mesh): 13 s (2 steps) and 35 s (8 steps) on 4 vCPUs (Intel Xeon).", "r²SCAN+rVV10 relaxation (10 atoms, 5×5×5 k-mesh, 2 steps): 10 s on 16 vCPUs (Intel Xeon).", "r²SCAN+rVV10 single point with band energies (10 atoms, 3×3×3 k-mesh, bands at 47 k-points): 17 s on 16 vCPUs (Intel Xeon).", "r²SCAN+rVV10 single point with band energies (10 atoms, 3×3×3 k-mesh, bands at 25 k-points): 27 s on 4 vCPUs (Intel Xeon).", "Together these used 15 vCPU-minutes."]}}